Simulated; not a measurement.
{"formula": "Rb2Ga2O(BO3)2", "space_group": "P2_1/c", "property": "surface energy and band edges", "of": {"face": "(1 0 0)", "termination": "O, with Rb at 0.11 Å and Ga at 0.92 Å beneath it as cut"}, "method": {"name": "r²SCAN on a slab", "program": "dft"}, "notes": ["The cut breaks 12.9 Rb–O (2.85 to 3.33 Å) and 4.3 Ga–O (1.85 Å) bonds per nm², for the two new faces together.", "The slab is bare and stoichiometric. A learned potential (PET-OMat) chose its cut and starting positions, from which r²SCAN relaxed it, with its middle held.", "The remaining notes are on the crystal's structure and ground state.", "The gap in r²SCAN is typically 20 to 30% too narrow, by our tests."], "caution": "Some of these results are doubtful; see the notes after them.", "structure": {"cell": {"a": 8.743, "b": 7.805, "c": 11.949, "beta": 104.01}, "sites": [["Rb", "4e", 0.0316, 0.1262, 0.1261], ["Rb", "4e", 0.4414, 0.6213, 0.8472], ["Ga", "4e", 0.186, 0.5659, 0.1339], ["Ga", "4e", 0.3464, 0.1206, 0.8875], ["B", "4e", 0.1545, 0.0937, 0.4131], ["B", "4e", 0.3137, 0.6322, 0.5615], ["O", "4e", 0.0178, 0.0041, 0.3674], ["O", "4e", 0.1878, 0.7053, 0.5947], ["O", "4e", 0.2116, 0.1994, 0.3408], ["O", "4e", 0.2422, 0.0705, 0.5239], ["O", "4e", 0.2881, 0.027, 0.0122], ["O", "4e", 0.3247, 0.5352, 0.2722], ["O", "4e", 0.4549, 0.7177, 0.58]], "relaxed_in": "r²SCAN", "starting_structure": "a measured one from the Crystallography Open Database", "slab": {"atoms": 156, "thickness_A": 25.5, "surface_cell": {"a": 7.81, "b": 11.95, "gamma": 90.0}}}, "values": {"surface_energy_J_per_m2": null, "ionisation_energy_eV": null, "electron_affinity_eV": null}, "ground_state": {"method": "r²SCAN", "program": "dft", "energy_above_hull_meV_per_atom": 0, "magnetic_order": "none"}, "notes_on_the_results": {"notes": ["More than 3.5 Å below the face, neighbouring atoms move 0.6 Å against each other as the slab relaxes, so it may no longer be a piece of this crystal. So its figures are unreliable, and none is given as a value."], "on_the_method": {"known_error": "None applies, since it gives no value."}}, "run_times": {"this_property": ["The learned potential PET-OMat, first guess at the structure, which DFT may not use (52 atoms): 16 s on 4 vCPUs (AMD EPYC).", "The learned potential PET-OMat, screening and relaxations of candidate slabs, 4 runs: from 3.7 min (at most 128 atoms, 1 face) to 20 min (at most 128 atoms, 9 faces) on 16 vCPUs, summing to 48 min.", "r²SCAN relaxation in a fixed cell, 8 runs (cell with vacuum): from 24 s (52 atoms, 6 k-points, 7 steps) to 5.4 min (156 atoms, 4 k-points, 8 steps) on 16 vCPUs, summing to 21 min.", "r²SCAN single point, 12 runs: from 13 s (52 atoms, 18 k-points) to 2.5 min (156 atoms, 6 k-points, cell with vacuum) on 16 vCPUs, summing to 13 min.", "r²SCAN single point with band energies, 5 runs: from 17 s (52 atoms, 12 k-points, bands at 1 k-point) to 4.8 min (156 atoms, 6 k-points, bands at 17 k-points, cell with vacuum) on 16 vCPUs (Intel Xeon), summing to 16 min.", "r²SCAN single point with band energies (52 atoms, 8 k-points, bands at 1 k-point): 16 s on 4 vCPUs (AMD EPYC).", "HSE06 single point (52 atoms, 8 k-points): 31 s on 32 vCPUs (Intel Xeon).", "HSE06 single point (104 atoms, 4 k-points, cell with vacuum): 5.8 min on 16 vCPUs (Intel Xeon).", "Together these used 28 vCPU-hours.", "These runs were for 4 cuts of its faces together."]}}